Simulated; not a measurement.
{"formula": "Cu2CdGeS4", "space_group": "Pmn2_1", "property": "the band gap in LAK, TASK, mTASK or HLE17, semilocal stand-ins for a hybrid", "method": {"name": "a meta-GGA made for gaps, starting from the crystal as relaxed in r²SCAN", "program": "VASP 6.6.1", "settings": {"functional": "LAK"}, "run_in": "LAK", "in_general": "Each meta-GGA is self-consistent on the ground state's structure and magnetic order, without spin–orbit coupling. Against measured gaps, our mean signed errors for s–p semiconductors and for insulators over 4.5 eV were: TASK +0.1 and −0.5 eV, mTASK +0.4 and +0.5, LAK −0.2 and −2.4, HLE17 −0.3 and −1.7, and r²SCAN −0.6 and −2.5. All were low for oxides with empty d shells, and TASK averaged −0.7 in oxides and fluorides. VASP gives the levels, and our own scripts find the band edges. Any check in GPAW calls Libxc through a wrapper of our own for LAK and HLE17, and makes some of its PAW files afresh."}, "structure": {"cell": {"a": 7.698, "b": 6.536, "c": 6.293}, "sites": [["Cu", "4b", 0.2494, 0.172, 0], ["Cd", "2a", 0, 0.3423, 0.498], ["Ge", "2a", 0, 0.6776, 0.9958], ["S", "2a", 0, 0.3451, 0.9027], ["S", "2a", 0, 0.7047, 0.3523], ["S", "4b", 0.2304, 0.8449, 0.863]], "relaxed_in": "r²SCAN", "starting_structure": "a measured one from the Crystallography Open Database"}, "values": {"band_gap_in_LAK_in_eV": 1.06, "excess_of_the_least_direct_gap_over_the_band_gap_in_LAK_in_eV": 0}, "notes_on_the_results": {"notes": ["Band gap in LAK, by VASP, on the structure that r²SCAN gave: 1.06 eV, direct, at Γ.", "Band gap in r²SCAN itself, by our DFT code in the ground state: 0.81 eV, direct, at Γ."]}, "run_times": {"this_calculation": ["VASP, LAK ground state and band-edge search (16 atoms, 72 k-points): 13 min on 16 vCPUs (AMD EPYC)."]}}